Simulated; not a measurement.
{"material": "amorphous Si₀.₇La₀.₃O₁.₈₅ on monolayer WS₂", "family": "amorphous insulators on monolayer channels", "design": {"channel": "WS2", "host": "Si", "guest": "La", "share": 0.3, "nitrogen": 0}, "what": "one cell of amorphous Si₀.₇La₀.₃O₁.₈₅", "formula": "La12O74Si28", "method": "Quenched from the melt with the learned potential PET-MAD, which also gave the vibrations, and relaxed with its cell in r²SCAN (our DFT code). The gap with vibrations is from one snapshot, so its difference from the gap at rest is noisy. A gap is at Γ. It passes over one filled level for every 20 anions, and up to as many empty ones that are spread over fewer than ten atoms. The optical permittivity is from r²SCAN in VASP.", "check_against_measurements": {"summary": "This method failed its check, against 20 barriers for holes by photoemission on MoS₂ and WS₂ of one or more layers. A change of insulator was 1.31 eV off (root mean square), where 0.5 was allowed and predicting no change gives 1.28. The values were 1.0 eV off, and the worst, one each of TiO₂ and ZnO, 2.5 eV. Three changes of channel on silica were 0.95 eV off, against 0.57. Six conduction edges by internal photoemission were from 0.4 eV too low to 1.4 eV too high. These figures are from before hydrogen was tethered to the anions in the melt. The channel's gap, which the barrier for electrons subtracts, is unchecked, as are the density, the permittivity and the bonds.", "properties": {}}, "caveats": ["By our own rule, a cell is partly crystallised if its cations' strongest Bragg peak is over half a perfect crystal's. Glassy ones have 0.15 to 0.4 of it, and some lie between.", "The hybrid's gaps of these glasses can miss those of real films by about 2 eV either way. Silica's is 9.9 eV against a measured 8.9 (Afanas'ev and Stesmans, 2000)."], "quench_ps": 13.8, "partly_crystallised": false, "density_g_cm3": 3.557, "optical_permittivity_zz": 2.72, "gap_ev": {"r2scan": 4.809, "hse06": 6.174, "dielectric_dependent_pbe0": 8.065, "dielectric_dependent_pbe0_with_vibrations": 8.031}, "cations": {"La": {"anions_around": 6.917, "median_bond_angstrom": 2.556}, "Si": {"anions_around": 4.0, "median_bond_angstrom": 1.627}}, "largest_force_left_ev_angstrom": 0.035, "structure_from_learned_potential": {"lattice_angstrom": [[11.975, 0.0, 0.0], [0.0, 11.975, 0.0], [0.0, 0.0, 11.975]], "sites_fractional": [["O", 0.9753, 0.0317, 0.4528], ["La", 0.1998, 0.5229, 0.9624], ["O", 0.1806, 0.356, 0.5955], ["O", 0.6554, 0.9746, 0.7581], ["Si", 0.5901, 0.7954, 0.9732], ["O", 0.8384, 0.0804, 0.2934], ["Si", 0.6763, 0.9604, 0.1204], ["O", 0.6222, 0.9283, 0.9965], ["Si", 0.2561, 0.4108, 0.2644], ["O", 0.1068, 0.1794, 0.8368], ["O", 0.1398, 0.01, 0.0595], ["Si", 0.4728, 0.4253, 0.8069], ["O", 0.3483, 0.8831, 0.5221], ["Si", 0.3961, 0.7978, 0.6147], ["O", 0.8372, 0.2583, 0.1626], ["O", 0.9213, 0.7698, 0.5476], ["Si", 0.9896, 0.7392, 0.9426], ["Si", 0.075, 0.4057, 0.1739], ["O", 0.4728, 0.3838, 0.6725], ["Si", 0.0813, 0.1027, 0.5003], ["O", 0.3135, 0.7958, 0.721], ["O", 0.1807, 0.5046, 0.1949], ["O", 0.5235, 0.8273, 0.6452], ["O", 0.7744, 0.5235, 0.0514], ["O", 0.3565, 0.4933, 0.8126], ["Si", 0.6266, 0.8466, 0.7306], ["O", 0.6518, 0.5874, 0.6075], ["O", 0.8955, 0.3464, 0.513], ["Si", 0.7463, 0.251, 0.7821], ["O", 0.6134, 0.7672, 0.8427], ["O", 0.9746, 0.4316, 0.2534], ["Si", 0.6302, 0.51, 0.4992], ["O", 0.0055, 0.87, 0.1804], ["O", 0.727, 0.5455, 0.4125], ["O", 0.4954, 0.2459, 0.3218], ["O", 0.5966, 0.9278, 0.2176], ["O", 0.8581, 0.8628, 0.3354], ["La", 0.2712, 0.5198, 0.6391], ["Si", 0.222, 0.9065, 0.4715], ["O", 0.5002, 0.2966, 0.0959], ["O", 0.7694, 0.9717, 0.4897], ["Si", 0.0461, 0.7368, 0.5123], ["Si", 0.5049, 0.3416, 0.229], ["O", 0.1729, 0.3087, 0.2181], ["La", 0.9699, 0.3364, 0.6714], ["La", 0.7396, 0.5782, 0.7805], ["Si", 0.4482, 0.6506, 0.4281], ["O", 0.8396, 0.179, 0.7181], ["O", 0.7129, 0.0913, 0.1117], ["O", 0.3152, 0.8469, 0.1458], ["O", 0.7915, 0.3777, 0.7928], ["La", 0.5372, 0.0908, 0.8688], ["O", 0.352, 0.6645, 0.3378], ["O", 0.9839, 0.8718, 0.9711], ["Si", 0.2027, 0.3062, 0.4726], ["La", 0.1613, 0.1921, 0.0183], ["O", 0.097, 0.2246, 0.4422], ["O", 0.7054, 0.2056, 0.903], ["O", 0.4258, 0.0521, 0.3873], ["La", 0.707, 0.3493, 0.0433], ["La", 0.4314, 0.8843, 0.3029], ["O", 0.3872, 0.4128, 0.2395], ["Si", 0.8363, 0.1251, 0.1635], ["Si", 0.5611, 0.2991, 0.6084], ["O", 0.1289, 0.8417, 0.5433], ["O", 0.6281, 0.2376, 0.7086], ["O", 0.065, 0.6675, 0.0251], ["O", 0.0625, 0.3825, 0.0434], ["O", 0.1965, 0.0377, 0.4862], ["O", 0.2094, 0.9928, 0.7631], ["O", 0.503, 0.5265, 0.4482], ["O", 0.8505, 0.6979, 0.1777], ["Si", 0.2992, 0.9023, 0.8097], ["La", 0.7406, 0.7458, 0.4823], ["O", 0.2925, 0.6577, 0.051], ["O", 0.2276, 0.8736, 0.344], ["O", 0.0633, 0.1236, 0.6336], ["O", 0.9182, 0.5455, 0.7074], ["O", 0.5047, 0.2014, 0.5376], ["Si", 0.0323, 0.6115, 0.7268], ["O", 0.3906, 0.6722, 0.5585], ["La", 0.1775, 0.7178, 0.2341], ["La", 0.8205, 0.3788, 0.3487], ["O", 0.8568, 0.6959, 0.9498], ["Si", 0.3317, 0.784, 0.0295], ["O", 0.5827, 0.4871, 0.8483], ["Si", 0.7881, 0.6544, 0.0619], ["O", 0.992, 0.9889, 0.7847], ["O", 0.6277, 0.3932, 0.2292], ["O", 0.2245, 0.4198, 0.3966], ["O", 0.9381, 0.0676, 0.092], ["Si", 0.4028, 0.2797, 0.9992], ["O", 0.3699, 0.1508, 0.989], ["O", 0.419, 0.9611, 0.8174], ["Si", 0.4337, 0.1774, 0.4226], ["O", 0.1252, 0.5233, 0.7745], ["O", 0.7963, 0.8969, 0.1261], ["O", 0.4629, 0.7786, 0.9982], ["O", 0.3156, 0.2377, 0.4515], ["Si", 0.8582, 0.9909, 0.3934], ["O", 0.02, 0.7182, 0.8104], ["O", 0.0929, 0.6422, 0.6068], ["La", 0.8471, 0.9794, 0.6754], ["O", 0.5441, 0.7444, 0.4138], ["O", 0.0658, 0.6918, 0.389], ["Si", 0.0206, 0.9566, 0.0706], ["O", 0.6662, 0.7153, 0.0499], ["O", 0.295, 0.3547, 0.0151], ["O", 0.6392, 0.3754, 0.5274], ["Si", 0.0952, 0.0684, 0.7611], ["O", 0.2641, 0.841, 0.9251], ["O", 0.4679, 0.3076, 0.8808], ["Si", 0.8787, 0.8275, 0.2062], ["O", 0.7384, 0.7953, 0.6751]]}, "structure_after_r2scan": {"lattice_angstrom": [[12.034, 0.242, -0.367], [0.242, 11.881, -0.074], [-0.367, -0.074, 11.894]], "sites_fractional": [["O", 0.9783, 0.0405, 0.4354], ["La", 0.1941, 0.5236, 0.964], ["O", 0.1889, 0.3591, 0.5968], ["O", 0.666, 0.9685, 0.7751], ["Si", 0.583, 0.7737, 0.9712], ["O", 0.8165, 0.0774, 0.289], ["Si", 0.6647, 0.9422, 0.13], ["O", 0.5969, 0.906, 0.0107], ["Si", 0.2513, 0.4173, 0.2679], ["O", 0.1055, 0.1831, 0.8297], ["O", 0.1139, 0.0159, 0.0588], ["Si", 0.4774, 0.429, 0.818], ["O", 0.3513, 0.8845, 0.5172], ["Si", 0.4027, 0.7995, 0.6135], ["O", 0.7989, 0.2557, 0.1635], ["O", 0.9261, 0.7804, 0.5437], ["Si", 0.9764, 0.7454, 0.9325], ["Si", 0.0712, 0.4017, 0.1677], ["O", 0.4771, 0.3873, 0.6831], ["Si", 0.0809, 0.1114, 0.4902], ["O", 0.3244, 0.8016, 0.7185], ["O", 0.1676, 0.5078, 0.193], ["O", 0.529, 0.8326, 0.6453], ["O", 0.7958, 0.5155, 0.0422], ["O", 0.3602, 0.4996, 0.821], ["Si", 0.6342, 0.8432, 0.736], ["O", 0.6498, 0.5901, 0.6134], ["O", 0.8936, 0.3208, 0.513], ["Si", 0.7561, 0.247, 0.7946], ["O", 0.6187, 0.7582, 0.8421], ["O", 0.9712, 0.4156, 0.2452], ["Si", 0.6327, 0.5064, 0.5067], ["O", 0.999, 0.8714, 0.173], ["O", 0.7293, 0.5389, 0.4253], ["O", 0.5036, 0.2607, 0.3364], ["O", 0.609, 0.9089, 0.2388], ["O", 0.8619, 0.8626, 0.3343], ["La", 0.2709, 0.5254, 0.6428], ["Si", 0.2228, 0.9103, 0.464], ["O", 0.4933, 0.295, 0.1104], ["O", 0.7794, 0.9772, 0.4926], ["Si", 0.0478, 0.7438, 0.5039], ["Si", 0.5017, 0.353, 0.2393], ["O", 0.1778, 0.31, 0.217], ["La", 0.9698, 0.327, 0.6779], ["La", 0.7477, 0.5707, 0.7842], ["Si", 0.4478, 0.6476, 0.4294], ["O", 0.8483, 0.1679, 0.7367], ["O", 0.6836, 0.076, 0.106], ["O", 0.3404, 0.8532, 0.1377], ["O", 0.7994, 0.3745, 0.7908], ["La", 0.5552, 0.0851, 0.8898], ["O", 0.3481, 0.6645, 0.3369], ["O", 0.9605, 0.8801, 0.9587], ["Si", 0.2038, 0.3122, 0.4709], ["La", 0.1687, 0.1875, 0.0149], ["O", 0.0987, 0.2333, 0.4344], ["O", 0.7181, 0.2142, 0.9179], ["O", 0.4337, 0.0618, 0.3816], ["La", 0.6805, 0.371, 0.0409], ["La", 0.4354, 0.888, 0.3083], ["O", 0.3801, 0.4221, 0.2451], ["Si", 0.8054, 0.1221, 0.1585], ["Si", 0.5651, 0.2998, 0.62], ["O", 0.1362, 0.8433, 0.5334], ["O", 0.6351, 0.2339, 0.7205], ["O", 0.0606, 0.6764, 0.0156], ["O", 0.0621, 0.3783, 0.0352], ["O", 0.197, 0.0427, 0.4823], ["O", 0.2315, 0.0091, 0.7565], ["O", 0.5055, 0.5216, 0.447], ["O", 0.8623, 0.6908, 0.177], ["Si", 0.3146, 0.9091, 0.8092], ["La", 0.742, 0.7427, 0.483], ["O", 0.2815, 0.6654, 0.0536], ["O", 0.2268, 0.8819, 0.3338], ["O", 0.0666, 0.1307, 0.6246], ["O", 0.9174, 0.5434, 0.6896], ["O", 0.5045, 0.2042, 0.5473], ["Si", 0.0257, 0.6153, 0.7156], ["O", 0.3954, 0.6712, 0.5594], ["La", 0.1772, 0.7262, 0.2264], ["La", 0.8228, 0.3726, 0.3473], ["O", 0.8491, 0.6973, 0.9456], ["Si", 0.3374, 0.7812, 0.024], ["O", 0.5901, 0.4856, 0.8635], ["Si", 0.7963, 0.6475, 0.0595], ["O", 0.0205, 0.9785, 0.7668], ["O", 0.6173, 0.4128, 0.2343], ["O", 0.2191, 0.4295, 0.3991], ["O", 0.9064, 0.0667, 0.0878], ["Si", 0.4035, 0.2787, 0.003], ["O", 0.3763, 0.1491, 0.9862], ["O", 0.4362, 0.9575, 0.8278], ["Si", 0.4385, 0.1864, 0.4246], ["O", 0.1242, 0.5322, 0.7735], ["O", 0.7883, 0.885, 0.1218], ["O", 0.4587, 0.74, 0.9802], ["O", 0.3166, 0.2442, 0.4436], ["Si", 0.8569, 0.993, 0.3911], ["O", 0.9977, 0.7227, 0.7988], ["O", 0.0915, 0.6466, 0.6021], ["La", 0.8545, 0.9696, 0.6832], ["O", 0.5431, 0.7384, 0.4184], ["O", 0.0619, 0.6992, 0.3785], ["Si", 0.9971, 0.9625, 0.065], ["O", 0.6667, 0.6962, 0.0518], ["O", 0.2926, 0.3536, 0.0113], ["O", 0.6423, 0.3735, 0.5438], ["Si", 0.1078, 0.0716, 0.7499], ["O", 0.2713, 0.8506, 0.9201], ["O", 0.4769, 0.3127, 0.8959], ["Si", 0.8803, 0.8233, 0.206], ["O", 0.7435, 0.7911, 0.678]]}, "run_times": ["r²SCAN and HSE06 on the channel in our DFT code, 2 runs (3 to 12 atoms): 22 to 28 s each on 16 vCPUs (AMD EPYC, Intel Xeon).", "melt, quench and vibrations of the glass with PET-MAD, 6 runs (114 atoms): 1,766 to 1,977 s each on 4 vCPUs (AMD EPYC).", "r²SCAN relaxation of the glass in our DFT code, 6 runs (114 atoms): 134 to 541 s each on 16 vCPUs (AMD EPYC, Intel Xeon).", "levels of the glass in our DFT code, once with HSE06 and twice with dielectric-dependent PBE0, 6 runs (114 atoms): 305 to 503 s each on 16 vCPUs (AMD EPYC, Intel Xeon).", "melt and quench of the film with PET-MAD, 16 runs (126 atoms): 1,915 to 2,377 s each on 4 vCPUs (AMD EPYC).", "relaxation of the sheet on the film with PET-MAD and D3, 16 runs (162 atoms): 507 to 675 s each on 4 vCPUs (AMD EPYC).", "r²SCAN+rVV10 relaxation of the stack in our DFT code, 16 runs (162 atoms): 67 to 186 s each on 16 vCPUs (AMD EPYC, Intel Xeon)."]}